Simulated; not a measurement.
{"material": "ScAl₃ on InAlP₂(110)", "family": "metallic compounds on III–V and II–VI semiconductors", "design": {"semiconductor": "InAlP2", "face": "(110)", "contact": "ScAl3"}, "name": "ScAl₃ on InAlP₂(110)", "semiconductor": "InAlP2", "semiconductor_face": "(110)", "contact": "ScAl3", "contact_structure": "Cu₃Au type", "contact_space_group": "Pm-3m", "spin": "none, so any magnetic order is left out", "terminating_element": null, "segregated_element": null, "method": "Periodic cells of alternating semiconductor and contact, each with two interfaces and its own orientation of the contact, which takes the strain. The learned potential PET-MAD chose each cell's endings and arrangement. Our DFT code then relaxed all but the semiconductor's middle in r²SCAN (PAW, 480 eV). A barrier joins r²SCAN's Fermi level to the bulk's HSE06 band edges through the electrostatic potential in that middle, with spin–orbit coupling in the valence edge. It and the interface energy are means of the cell's two interfaces. The interface energy is against the bulk semiconductor and the strained contact, whose strain energy is the learned potential's, at the chemical potentials given, which are in the middle of any range that is left free, and against the pure element for any added atoms. That with no reservoir has each cell at the potentials that favour it least, of those that the two crystals allow with the difference between the two mixed elements held as given. A relaxation has settled once its forces are under 0.12 eV/Å and the next step promises under 0.03 eV, or once they are under 0.35 eV/Å and two steps have gained under 0.03 eV.", "check_against_measurements": {"summary": "This method failed its comparison with measurements on such contacts. Against 47 published barriers of cleanly laid contacts on III–V crystals, nearly all pure metals and two on an antimony-covered face, it was 0.30 eV off (root mean square), and 0.19 eV too low on average. The difference between two contacts on one crystal was 0.22 eV off, which is worse than the 0.17 eV of predicting none, though the difference between two semiconductors under one metal did beat that. These compounds, the ordered alloys and interface energies are unchecked. So these values are this method's, and aren't known to be a real contact's.", "properties": {}}, "notes": ["every interface is clean and at 0 K; the search lets the outer 3 to 4 Å of each crystal mix, which for a reactive metal can take up most or all of the contact, as that may be only 11 Å thick", "the search is short and can miss the lowest arrangement, and the barriers have no image lowering or band bending", "the k-mesh is shifted to leave out the zone's centre, so states at a band's very edge aren't sampled; a negative barrier means that the Fermi level lies in the band, and its size is rough", "VASP supplied the band edges' small steps from the k-mesh to the true extrema, and the spin–orbit shift", "the two mixed elements' chemical potentials differ as the energies of formation of InP and AlP do, or as nearly as the contact allows", "InAlP₂ is an ordered crystal, which stands for the alloy with equal parts"], "caution": "Some of these results are doubtful; see the notes after them.", "electron_barrier_eV": 0.77, "hole_barrier_eV": 1.46, "hse06_band_gap_eV": 2.23, "interface_energy_J_per_m2": -0.89, "interface_energy_with_no_reservoir_J_per_m2": -0.89, "values_are": "means over the cells", "cells_without_a_result": 0, "barrier_standard_error_eV": 0.22, "barrier_standard_error_is": "from the difference between a cell's two interfaces", "chemical_potentials_against_the_elements_eV": {"In": 0.0, "Al": -0.66, "P": -0.77, "Sc": 0.0}, "cells": [{"contact_face": "(110)", "contact_strains_percent": [-1.5, -1.8], "area_angstrom2": 45.7, "formula": "Al36In14P28Sc14", "electron_barrier_eV": 0.77, "hole_barrier_eV": 1.46, "interface_energy_J_per_m2": -0.89, "rough_electron_barriers_at_the_semiconductors_upper_and_lower_faces_from_the_field_in_its_middle_eV": [0.99, 0.56], "k_mesh": [4, 4, 1], "largest_force_eV_per_angstrom": 0.035, "relaxation_settled": true, "thickest_mixed_layer_angstrom": 2.2, "contact_atoms": 38, "contact_atoms_over_3.6_angstrom_from_the_semiconductors": 20, "structure_from_the_learned_potential": {"lattice_angstrom": [[4.012, 5.692, 0.0], [-4.012, 5.692, 0.0], [1.987, 0.89, 41.884]], "species": ["Al", "Al", "Sc", "Sc", "Al", "Al", "Al", "Al", "Sc", "Sc", "Al", "Al", "P", "P", "Sc", "Sc", "P", "P", "In", "In", "P", "P", "Al", "Al", "In", "In", "P", "P", "Al", "P", "Al", "P", "In", "In", "P", "P", "Al", "P", "Al", "P", "In", "In", "P", "P", "Al", "P", "Al", "P", "In", "In", "P", "P", "Al", "P", "Al", "P", "P", "P", "In", "In", "Al", "Al", "P", "P", "Sc", "Sc", "P", "P", "Sc", "Sc", "In", "In", "Al", "Al", "Al", "Al", "Al", "Al", "Sc", "Sc", "Al", "Al", "Al", "Al", "Sc", "Sc", "Al", "Al", "Al", "Al", "Al", "Al"], "cartesian_positions_angstrom": [[0.013, 3.722, -18.8], [0.014, 9.414, -18.8], [0.013, 0.866, -18.789], [0.014, 6.558, -18.789], [-1.99, 7.947, -17.437], [2.022, 7.948, -17.432], [2.021, 5.093, -17.274], [-1.991, 5.09, -17.272], [0.019, 3.582, -15.902], [0.009, 9.274, -15.902], [0.012, 6.417, -15.82], [0.018, 0.725, -15.819], [-1.993, 7.839, -14.617], [2.019, 7.858, -14.614], [-1.991, 5.196, -13.919], [2.02, 5.223, -13.909], [0.012, 10.196, -12.119], [0.016, 4.504, -12.118], [-1.989, 8.433, -12.067], [2.022, 8.436, -12.059], [-1.997, 6.964, -10.032], [2.015, 6.964, -10.028], [0.008, 11.343, -10.041], [0.008, 5.652, -10.042], [-2.002, 8.541, -8.009], [2.01, 8.543, -8.007], [0.006, 4.396, -8.03], [0.005, 10.087, -8.029], [-4.012, 5.692, -6.018], [-2.006, 6.986, -6.018], [0.0, 5.692, -6.018], [2.006, 6.986, -6.018], [2.006, 2.846, -4.012], [-2.006, 2.846, -4.012], [0.0, 10.09, -4.012], [0.0, 4.398, -4.012], [-4.012, 5.692, -2.006], [-2.006, 6.986, -2.006], [0.0, 5.692, -2.006], [2.006, 6.986, -2.006], [2.006, 2.846, 0.0], [-2.006, 2.846, 0.0], [0.0, 10.09, 0.0], [0.0, 4.398, 0.0], [-4.012, 5.692, 2.006], [-2.006, 6.986, 2.006], [0.0, 5.692, 2.006], [2.006, 6.986, 2.006], [2.006, 2.846, 4.012], [-2.006, 2.846, 4.012], [0.0, 10.09, 4.012], [0.0, 4.398, 4.012], [-4.012, 5.692, 6.018], [-2.006, 6.986, 6.018], [0.0, 5.692, 6.018], [2.006, 6.986, 6.018], [-0.005, 10.026, 7.97], [-0.005, 4.334, 7.971], [2.001, 8.467, 8.094], [-2.012, 8.467, 8.094], [-0.004, 11.244, 9.969], [-0.004, 5.55, 9.971], [-2.008, 7.03, 10.187], [2.002, 7.03, 10.187], [-0.008, 7.638, 12.048], [-0.008, 1.938, 12.052], [-0.006, 10.285, 12.101], [-0.006, 4.588, 12.101], [1.999, 4.619, 13.818], [-2.012, 4.619, 13.818], [-2.012, 7.459, 14.295], [1.997, 7.459, 14.295], [-0.008, 3.243, 15.715], [-0.008, 8.936, 15.716], [-0.008, 0.289, 15.733], [-0.008, 5.98, 15.734], [-2.014, 4.61, 17.168], [1.998, 4.61, 17.168], [1.998, 7.457, 17.294], [-2.014, 7.457, 17.294], [-0.006, 3.202, 18.665], [-0.006, 8.894, 18.665], [-0.006, 0.33, 18.673], [-0.006, 6.022, 18.673], [1.999, 4.611, 20.138], [-2.012, 4.611, 20.138], [1.999, 7.456, 20.166], [-2.013, 7.456, 20.166], [-0.004, 0.328, 21.622], [-0.004, 6.02, 21.623], [-0.005, 8.873, 21.61], [-0.005, 3.182, 21.611]]}, "structure_relaxed_in_r2scan": {"lattice_angstrom": [[4.012, 5.692, 0.0], [-4.012, 5.692, 0.0], [1.986, 0.912, 41.885]], "species": ["Al", "Al", "Sc", "Sc", "Al", "Al", "Al", "Al", "Sc", "Sc", "Al", "Al", "P", "P", "Sc", "Sc", "P", "P", "In", "In", "P", "P", "Al", "Al", "In", "In", "P", "P", "Al", "P", "Al", "P", "In", "In", "P", "P", "Al", "P", "Al", "P", "In", "In", "P", "P", "Al", "P", "Al", "P", "In", "In", "P", "P", "Al", "P", "Al", "P", "P", "P", "In", "In", "Al", "Al", "P", "P", "Sc", "Sc", "P", "P", "Sc", "Sc", "In", "In", "Al", "Al", "Al", "Al", "Al", "Al", "Sc", "Sc", "Al", "Al", "Al", "Al", "Sc", "Sc", "Al", "Al", "Al", "Al", "Al", "Al"], "cartesian_positions_angstrom": [[0.014, 3.706, -18.812], [0.014, 9.398, -18.812], [0.014, 0.85, -18.786], [0.014, 6.542, -18.786], [-1.992, 7.945, -17.443], [2.019, 7.945, -17.441], [2.02, 5.116, -17.305], [-1.992, 5.114, -17.304], [0.015, 3.603, -15.953], [0.012, 9.295, -15.953], [0.012, 6.418, -15.823], [0.016, 0.726, -15.823], [-1.993, 7.868, -14.656], [2.018, 7.877, -14.657], [-1.993, 5.181, -13.899], [2.019, 5.193, -13.897], [0.01, 10.205, -12.11], [0.012, 4.513, -12.11], [-1.995, 8.43, -12.068], [2.017, 8.429, -12.065], [-1.998, 6.96, -10.022], [2.014, 6.96, -10.019], [0.008, 11.34, -10.042], [0.008, 5.648, -10.042], [-2.002, 8.537, -8.02], [2.01, 8.538, -8.018], [0.004, 4.396, -8.017], [0.004, 10.088, -8.017], [-4.012, 5.692, -6.018], [-2.006, 6.986, -6.018], [0.0, 5.692, -6.018], [2.006, 6.986, -6.018], [2.006, 2.846, -4.012], [-2.006, 2.846, -4.012], [0.0, 10.09, -4.012], [0.0, 4.398, -4.012], [-4.012, 5.692, -2.006], [-2.006, 6.986, -2.006], [0.0, 5.692, -2.006], [2.006, 6.986, -2.006], [2.006, 2.846, 0.0], [-2.006, 2.846, 0.0], [0.0, 10.09, 0.0], [0.0, 4.398, 0.0], [-4.012, 5.692, 2.006], [-2.006, 6.986, 2.006], [0.0, 5.692, 2.006], [2.006, 6.986, 2.006], [2.006, 2.846, 4.012], [-2.006, 2.846, 4.012], [0.0, 10.09, 4.012], [0.0, 4.398, 4.012], [-4.012, 5.692, 6.018], [-2.006, 6.986, 6.018], [0.0, 5.692, 6.018], [2.006, 6.986, 6.018], [-0.003, 10.026, 7.952], [-0.003, 4.333, 7.952], [2.003, 8.468, 8.109], [-2.009, 8.468, 8.109], [-0.004, 11.219, 9.958], [-0.004, 5.527, 9.958], [-2.01, 7.004, 10.189], [2.001, 7.004, 10.189], [-0.006, 7.576, 12.062], [-0.006, 1.884, 12.063], [-0.006, 10.239, 12.068], [-0.006, 4.547, 12.069], [2.0, 4.64, 13.802], [-2.012, 4.64, 13.803], [-2.012, 7.476, 14.287], [1.999, 7.476, 14.287], [-0.006, 3.256, 15.73], [-0.006, 8.948, 15.73], [-0.006, 0.342, 15.728], [-0.006, 6.034, 15.728], [-2.012, 4.635, 17.193], [1.999, 4.635, 17.193], [2.0, 7.49, 17.285], [-2.012, 7.49, 17.285], [-0.006, 3.235, 18.662], [-0.006, 8.927, 18.661], [-0.006, 0.336, 18.66], [-0.006, 6.028, 18.659], [2.0, 4.624, 20.15], [-2.013, 4.624, 20.15], [2.0, 7.47, 20.148], [-2.012, 7.47, 20.148], [-0.006, 0.331, 21.623], [-0.006, 6.023, 21.624], [-0.006, 8.881, 21.603], [-0.006, 3.189, 21.603]]}}], "notes_on_the_results": {"notes": ["in its cell the two crystals have mixed, so the interface isn't abrupt: the barrier there is that of the mixed layer found, and not of the contact's own crystal and face, and the interface energy includes the heat of that reaction, as far as this thin cell and short search let it go"]}, "run_times": ["structure search with the learned potential PET-MAD, 3 runs (92 to 136 atoms): 404 to 737 s each on 16 vCPUs (AMD EPYC, Intel Xeon).", "r²SCAN relaxation in our DFT code (92 atoms): 64 s on 16 vCPUs (Intel Xeon).", "r²SCAN single point in our DFT code (92 atoms): 139 s on 16 vCPUs (AMD EPYC)."]}